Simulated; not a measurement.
{"formula": "Sr2CrO4", "space_group": "P2_1/c", "property": "orbital make-up of the electronic states", "method": {"name": "r²SCAN+U (U = 1 eV on Cr), with Löwdin's projections of the states", "program": "our DFT code", "known_error": "In our tests on eleven compounds of Cr to Ni, VASP's U, which acts on other orbitals than our DFT code's, gave the d states 1 to 9 points more of the valence edge, in one made the lowest empty state another band's, and moved the d states' centre up by up to 0.4 eV and the anion's p down by up to 0.6 in the five where those were compared, while another choice of orbitals often changes a share by 10 to 60% of itself."}, "notes": ["Our DFT code projects the states on free atoms' orbitals, made orthogonal by Löwdin's method, and our own script averages over energy, so counts and shares are approximate.", "A shell's centre is the mean energy of the middle 80% of its filled states, over all its element's atoms, and its marks are the means around their 10% and 90% points. Its count includes its share of the bonds, so a formally empty shell has one too.", "What a shell has below the lowest energy that is counted, as in the 2s bands of N, O and F, is left out, so its count can be short.", "Energies are from the valence-band top, and states are counted down to −12 eV. A shell may have gaps between its marks, so its centre is a mean and needn't be a level. Weight in a distant band can pull a mark far out, and the centre too.", "The U lowers the filled states of the shell that it acts on and raises the empty ones, so these figures depend on its size.", "The shares of the highest filled and the lowest empty state are means over any states that are degenerate with them. Those within 0.3 eV can differ, since a flatter band nearby can outweigh that state.", "The rest of the states lies in shells that aren't named, such as most elements' outer s, or in no orbital, as between the atoms. Most metals' empty p shells aren't projected on, so their neighbours' counts and shares take in part of that weight.", "The empty d shell of Sr is projected on for the shares, and not for the counts.", "The d shell of Sr is wide enough to take in part of the neighbours' states, so its weight in the filled states can be too high.", "The remaining notes are on the crystal's structure and ground state.", "In our tests on oxides, the gap in r²SCAN with a U missed measured ones by 0.5 eV on average, and was about as often too wide as too narrow.", "r²SCAN+U can choose the wrong magnetic order, or give one to a crystal that really has none."], "caution": "The crystal's structure or ground state is in some doubt; see the notes after the results.", "values": {"filled_shells": {"Cr 3d": {"electrons_per_atom": 4.0, "centre_eV": -3.71, "lower_mark_eV": -5.2, "upper_mark_eV": -0.1}, "O 2p": {"electrons_per_atom": 5.1, "centre_eV": -3.58, "lower_mark_eV": -4.8, "upper_mark_eV": -2.0}}, "shares_within_0.3_eV_of_the_valence_band_top_percent": {"Cr 3d": 49, "O 2p": 42, "Sr 4d": 5, "the rest": 4}, "shares_within_0.3_eV_of_the_conduction_band_bottom_percent": {"Cr 3d": 56, "O 2p": 27, "Sr 4d": 9, "the rest": 7}, "shares_of_the_highest_filled_state_percent": {"Cr 3d": 48, "O 2p": 46, "Sr 4d": 3, "the rest": 3}, "shares_of_the_lowest_empty_state_percent": {"Cr 3d": 52, "O 2p": 24, "Sr 4d": 16, "the rest": 9}}, "structure": {"cell": {"a": 5.847, "b": 7.237, "c": 11.017, "beta": 116.19}, "sites": [["Sr", "4e", 0.0166, 0.0035, 0.3004], ["Sr", "4e", 0.2937, 0.6498, 0.5669], ["Cr", "4e", 0.3524, 0.2144, 0.5837], ["O", "4e", 0.1445, 0.167, 0.1373], ["O", "4e", 0.2666, 0.1688, 0.9257], ["O", "4e", 0.2706, 0.5175, 0.0609], ["O", "4e", 0.3221, 0.7499, 0.3076]], "relaxed_in": "r²SCAN+U (U = 1 eV on Cr)", "starting_structure": "a guess, made by putting other elements into a known structure and scaling its cell"}, "ground_state": {"method": "r²SCAN+U", "program": "our DFT code", "energy_above_hull_meV_per_atom": 5, "magnetic_order": "antiferromagnetic"}, "notes_on_the_results": {"notes": ["The remaining notes are on the crystal's structure and ground state.", "The crystal's relaxation moved far from the starting structure.", "The crystal lies 5 meV per atom above another structure of this formula, a measured one (COD 1539958) in space group Pna2_1.", "The electrons with a U may settle in several states, and this is the lowest that a search found in this cell."]}, "run_times": {"this_property": ["Our DFT code, r²SCAN+U single point with density of states, 2 runs (28 atoms, 60 k-points, 480-point k-mesh for the density of states, spin-polarised): 11 to 12 min each on 16 vCPUs (Intel Xeon).", "Of these, the runs added for the analysis of the shells (methods run: r²SCAN+U) used 2.9 vCPU-hours.", "Of these, the runs added for the analysis of the band edges (methods run: r²SCAN+U) used 3.1 vCPU-hours.", "A calculation may also rest on runs that weren't added for it."]}}